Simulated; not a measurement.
{"formula": "SrZnIn6", "space_group": "P4/mmm", "property": "electric field gradients and quadrupole couplings", "method": {"name": "r²SCAN", "program": "dft", "known_error": "In our tests on 74 crystals, 83 quadrupole couplings of various elements lay typically 10% from the measured ones, and within 25% four times in five, though small ones can be far off."}, "notes": ["The gradients are for atoms at rest. Vzz is the tensor's principal value of largest size. A coupling is the size of eQVzz/h, for the isotope's tabulated quadrupole moment Q (Stone, IAEA, INDC(NDS)-0833, 2021). A site's number counts its element's sites in the structure's order.", "Spin–orbit coupling is left out, which can move the gradients at and beside In. In our tests it moved some heavy elements' by next to nothing, and Bi's in Bi₂Se₃ by over half."], "caution": "Some of these results are doubtful; see the notes after them.", "values": {"sites": {"Sr": {"Vzz_1e21_V_per_m2": 0.62, "asymmetry": 0.0, "isotope": "87Sr", "quadrupole_coupling_size_MHz": 4.59, "highest_NQR_line_MHz": 0.765}, "Zn": {"Vzz_1e21_V_per_m2": -0.19, "asymmetry": 0.0, "isotope": "67Zn", "quadrupole_coupling_size_MHz": 0.546, "highest_NQR_line_MHz": 0.164}, "In1": {"Vzz_1e21_V_per_m2": -3.05, "asymmetry": 0.0, "Vzz_axis": "along c (towards a neighbouring In)", "isotope": "115In", "quadrupole_coupling_size_MHz": 57.0, "highest_NQR_line_MHz": 9.49}, "In2": {"Vzz_1e21_V_per_m2": -6.79, "asymmetry": 0.22, "Vzz_axis": "along c (towards a neighbouring In)", "isotope": "115In", "quadrupole_coupling_size_MHz": 127, "highest_NQR_line_MHz": 21.0}}}, "structure": {"cell": {"a": 4.976, "c": 8.751}, "sites": [["Sr", "1a", 0, 0, 0], ["Zn", "1b", 0, 0, 0.5], ["In", "2h", 0.5, 0.5, 0.1576], ["In", "4i", 0, 0.5, 0.3315]], "relaxed_in": "r²SCAN", "starting_structure": "a guess, made by putting other elements into a known structure and scaling its cell"}, "ground_state": {"method": "r²SCAN", "program": "dft", "energy_above_hull_meV_per_atom": 20, "magnetic_order": "none"}, "notes_on_the_results": {"notes": ["By Löwdin's projections, In1's p orbital along the axis of Vzz holds 0.75 electrons, and the two across it 0.76 each on average; In2's p orbital along the axis of Vzz holds 0.75 electrons, and the two across it 0.67 each on average. These counts move charge from anions to cations, so they compare only between sites with like neighbours, and to about 0.03 electron. In our tests an imbalance of under 0.2 electron followed the gradient poorly.", "At Sr and Zn, a coarser mesh of k-points may change the gradient by up to a quarter, or by 0.04 × 10²¹ V/m² where it is small."]}, "run_times": {"this_property": ["r²SCAN single point with electric field gradients (8 atoms, 1,960 k-points): 10 s on 16 vCPUs (AMD EPYC).", "r²SCAN single point with electric field gradients (8 atoms, 810 k-points): 22 s on 4 vCPUs (AMD EPYC).", "r²SCAN single point (8 atoms, 392 k-points): 15 s on 4 vCPUs (AMD EPYC).", "Together these used 5.1 vCPU-minutes."]}}